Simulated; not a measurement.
{"formula": "PdZn2", "space_group": "C2/c", "property": "optical response and colour of a metal", "method": {"name": "r²SCAN", "program": "our DFT code", "known_error": "In our tests on 21 metals, its reflectance near 633 nm missed the measured one by 4 percentage points in the median, but by 19 to 28 in copper, TiN and AuAl₂, and in an earlier test by 38 in VN."}, "notes": ["The spectrum is that of independent particles, without local fields or spin–orbit coupling. The free electrons' damping isn't calculated, but taken as 0.1 eV. The transitions between bands are smeared by 0.1 eV, and their lifetimes, which would smooth peaks and dips, are left out.", "A reflectance is a flat surface's at normal incidence, and the colour is that of its mirror reflection in daylight. They and ε are means over polarisations. The film is free-standing and has that mean ε, and the sunlight is AM1.5G. The sphere is far smaller than the wavelength, and a value for a range is a mean over photon energy.", "The lowest plasmon is taken as the first energy at which ε₁ rises through zero with an ε₂ under 2, or under 5 if that zero is sharp. The strongest peak of energy loss can lie far higher. Over 8 eV ε₁ often grazes zero, so the plasmon can be many eV wide, and another zero could have counted. Its energy hasn't been tested against measurement."], "structure": {"cell": {"a": 7.919, "b": 4.741, "c": 5.888, "beta": 130.59}, "sites": [["Pd", "4e", 0, 0.1211, 0.25], ["Zn", "8f", 0.1677, 0.3792, 0.7492]], "relaxed_in": "r²SCAN", "starting_structure": "a calculated one from the Alexandria database"}, "values": {"unscreened_plasma_energy_of_free_electrons_eV": 6.55, "least_unscreened_plasma_energy_over_polarisations_eV": 5.09, "polarisation_of_plasmon_and_onset": "in the direction in which the crystal conducts best", "lowest_plasmon_eV": 11.68, "interband_onset_eV": null, "reflectance_percent": {"450 nm": 51, "550 nm": 62, "633 nm": 63, "650 nm": 64}, "permittivity_at_633_nm": {"ε1": -8.7, "ε2": 19}, "interband_ε2": {"0.5 eV": 30, "0.75 eV": 23, "1 eV": 22, "1.25 eV": 22, "1.5 eV": 23, "2 eV": 18, "3 eV": 10, "5 eV": 6.9}, "plasmonic_quality_−ε1/ε2_at_633_nm": 0.47, "colour_CIELAB": {"L*": 83, "a*": -3, "b*": 10, "C*": 10}, "sunlight_absorbed_by_an_opaque_piece_percent": 33, "daylight_through_a_10_nm_film_percent": 26, "width_of_hyperbolic_range_eV": 0.0, "absorption_of_a_small_sphere_in_water_um2_per_um3": {"400 to 700 nm": 21, "700 to 1350 nm": 4.9}, "mean_interband_ε2_from_800_to_2500_nm": 23}, "ground_state": {"method": "r²SCAN", "program": "our DFT code", "energy_above_hull_meV_per_atom": 6, "magnetic_order": "none"}, "repeats": [{"of": "a metal's optical spectrum", "report": ["Where the record gives no value, any figure that this repeat has for it isn't a value either.", "Optical spectrum by independent particles, in VASP with r²SCAN, on the structure that r²SCAN relaxed in our DFT code, without local fields or spin–orbit coupling. It takes from our DFT code what the highest bands add to ε₁. The free electrons' damping isn't calculated, but taken as 0.1 eV. VASP smears the transitions by 0.24 eV, against 0.1 in our DFT code, so more of the lowest ones' absorption can show at 0.5 eV. VASP's usual k-meshes left some of the spectrum's values unsettled, so they are all from a denser run.", "The free electrons' plasma energy is 6.28 eV (7.1 at 5° from a, 6.3 along b and 5.3 nearly perpendicular to the ab plane). The plasmon is given for light polarised in the direction in which the crystal conducts best. That polarisation's ε₁ first rises through zero at 10.91 eV, but with an ε₂ of 2.0 that is too damped to count as a plasmon. With such a loss a zero counts only if its width is under a fifth of its energy, and this one's width is 10.64 eV. The lowest zero that is sharp, or has little loss, is the plasmon at 15.04 eV.", "The transitions between bands give a mean ε₂ of 44 at 0.5 eV, 22 at 1 eV, 17 at 2 eV, 10 at 3 eV and 7.0 at 5 eV. For light polarised in the direction in which the crystal conducts best, their ε₂ is already over 1 at 0.3 eV, the lowest energy that is looked at, so no onset is given. A clear window, in which it stays under 1 just above the plasmon, is looked for only where the plasmon lies under 5 eV.", "At 633 nm (1.96 eV) the mean ε is −8.3 + 18i, so that −ε₁/ε₂ is 0.45, and a flat surface reflects 63%, as a mean over polarisations. By axis, ε is −12 + 23i at 51° from c, −9.6 + 13i along b and −3.4 + 18i at 10° from a. With the polarisation, the reflectance runs from 56 to 67%, a contrast of 11 points.", "It reflects 51% at 450 nm, 61% at 550 nm and 63% at 650 nm. In daylight that is a lightness L* of 82, with a* = −2 (red is positive and green negative) and b* = 8 (yellow is positive and blue negative), for a chroma of 8.", "An opaque piece absorbs 34% of sunlight (AM1.5G), and a free film 10 nm thick, with its ε averaged over directions, would pass 26% of daylight.", "A sphere of it in water, far smaller than the wavelength, has a cross-section for absorption, in μm² for each μm³, of 21 from 400 to 700 nm and 5.0 from 700 to 1350 nm, as means over photon energy. It has no strong, clear peak between 0.5 and 5 eV, but rises to 76 by 5 eV. The sphere's plasmon needs ε₁ near −3.5 and a small ε₂.", "From 800 to 2500 nm the transitions between bands give a mean ε₂ of 24. Within that range their ε₂ is 44 at 0.5 eV, 25 at 0.75 eV, 22 at 1 eV, 20 at 1.25 eV and 21 at 1.5 eV.", "From 3.61 eV to 4.37 eV, ε₁ is negative for one polarisation and positive for another. But to count as hyperbolic it has to be larger in size than ε₂ in both, and no such range is 0.05 eV wide. Within that stretch it comes nearest at 4.00 eV, where ε is −3.1 + 8.3i at 5° from a and 1.5 + 8.7i along b.", "These values are from the mean of the spectra on several k-meshes, whose plasma energies are 6.2, 6.3 and 6.4 eV."]}], "notes_on_the_results": {"notes": ["The free electrons' plasma energy is 6.55 eV (7.2 along b, 7.1 at 8° from a and 5.1 nearly perpendicular to the ab plane). The plasmon is given for light polarised in the direction in which the crystal conducts best. That polarisation's ε₁ first rises through zero at 3.59 eV, but with an ε₂ of 7.9 that is too damped to count as a plasmon. The lowest zero that is sharp, or has little loss, is the plasmon at 11.68 eV.", "For light polarised in the direction in which the crystal conducts best, the ε₂ of the transitions between bands is already over 1 at 0.3 eV, the lowest energy that is looked at, so no onset is given. A clear window, in which it stays under 1 just above the plasmon, is looked for only where the plasmon lies under 5 eV.", "At 633 nm, by axis, ε is −12 + 24i at 52° from c, −11 + 13i along b and −3.0 + 19i at 12° from a. Depending on the polarisation, the reflectance runs from 56 to 68%, a contrast of 12 points.", "The absorption of a small sphere of it in water has no strong, clear peak between 0.5 and 5 eV, but rises to 76 μm² per μm³ by 5 eV. The sphere's plasmon needs ε₁ near −3.5 and a small ε₂.", "From 3.60 eV to 4.36 eV, ε₁ is negative for one polarisation and positive for another, and that is the widest of several such stretches. But to count as hyperbolic it has to be larger in size than ε₂ in both, and no such range is 0.05 eV wide. Within that stretch it comes nearest at 4.00 eV, where ε is −3.1 + 8.7i along a and 1.5 + 8.8i along b."]}, "run_times": {"this_property": ["Our DFT code, r²SCAN single point with independent-particle optics (6 atoms, 672 k-points, 336-point k-mesh for the optics, 81 bands, k·p interpolation between the k-points): 95 s on 4 vCPUs (AMD EPYC)."]}}